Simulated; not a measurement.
{"series": "Ions by the loss of Cl from IrFₙCl2, in the gas", "what_changes": "the number of F ligands, n", "about": "These values are gathered from the members' own records, and the series may have further members that aren't given here. A pair of members is compared in the methods that have both. The methods disagree on it if two put it in opposite orders, each by more than any stated margin, and it's otherwise too close to tell if one is within that margin. Signs are counted likewise. A percentage is null where the mean size is within the margin. Agreement between methods doesn't show that they're right.", "quantities": [{"quantity": "the threshold at 0 K of dissociative attachment, with the electron on what is lost, in eV", "methods_and_checks": ["A threshold is the least energy that an electron has to bring for the parts at rest, with no barrier or resonance calculated, and a negative one means that the step gives out energy. Single points in PySCF, in a triple-zeta basis with diffuse functions (quadruple zeta for CCSD(T)), on ωB97X-D3(BJ) structures, with a shared spin–orbit shift and, unless the value is vertical, zero-point energy. A member may never have been made. Each ion has the lowest form that any start reached. Other isomers weren't searched for, and may lie lower. Thresholds of attachment aren't checked against measurements."], "members": [{"member": "e⁻ + IrCl2 → IrCl + Cl⁻", "ωB97M-V": 0.33, "PBE0-D3(BJ)": 0.5, "r²SCAN-D4": 0.61, "B2GP-PLYP-D3(BJ)": 0.4, "CCSD(T)": 0.44}, {"member": "e⁻ + IrFCl2 → IrFCl + Cl⁻", "ωB97M-V": -1.17, "PBE0-D3(BJ)": -0.89, "r²SCAN-D4": -0.8, "B2GP-PLYP-D3(BJ)": -1.01, "CCSD(T)": -1.09}, {"member": "e⁻ + IrF2Cl2 → IrF2Cl + Cl⁻", "ωB97M-V": -1.18, "PBE0-D3(BJ)": -0.85, "r²SCAN-D4": -0.54, "B2GP-PLYP-D3(BJ)": -0.97, "CCSD(T)": -1.06}], "agreement": {"margin": 0.05, "all methods": {"on_each_member's_sign": {"agree": 3, "disagree": 0}, "on_each_pair's_order": {"agree": 2, "disagree": 0, "too_close_to_tell": 1}}, "PBE0-D3(BJ) against ωB97M-V": {"on_each_member's_sign": {"agree": 3, "disagree": 0}, "on_each_pair's_order": {"agree": 2, "disagree": 0, "too_close_to_tell": 1}, "mean_difference": 0.26, "mean_absolute_difference_as_percent_of_the_mean_size": 29.1, "mean_absolute_difference_in_changes_between_members_as_percent_of_their_mean_size": 10.6}, "r²SCAN-D4 against ωB97M-V": {"on_each_member's_sign": {"agree": 3, "disagree": 0}, "on_each_pair's_order": {"agree": 2, "disagree": 0, "too_close_to_tell": 1}, "mean_difference": 0.43, "mean_absolute_difference_as_percent_of_the_mean_size": 48.1, "mean_absolute_difference_in_changes_between_members_as_percent_of_their_mean_size": 23.8}, "B2GP-PLYP-D3(BJ) against ωB97M-V": {"on_each_member's_sign": {"agree": 3, "disagree": 0}, "on_each_pair's_order": {"agree": 2, "disagree": 0, "too_close_to_tell": 1}, "mean_difference": 0.147, "mean_absolute_difference_as_percent_of_the_mean_size": 16.4, "mean_absolute_difference_in_changes_between_members_as_percent_of_their_mean_size": 9.3}, "CCSD(T) against ωB97M-V": {"on_each_member's_sign": {"agree": 3, "disagree": 0}, "on_each_pair's_order": {"agree": 2, "disagree": 0, "too_close_to_tell": 1}, "mean_difference": 0.103, "mean_absolute_difference_as_percent_of_the_mean_size": 11.6, "mean_absolute_difference_in_changes_between_members_as_percent_of_their_mean_size": 2.6}}}, {"quantity": "the threshold at 0 K of dissociative ionisation, in eV", "methods_and_checks": ["A threshold is the least energy that an electron has to bring for the parts at rest, with no barrier or resonance calculated, and a negative one means that the step gives out energy. Single points in PySCF, in a triple-zeta basis with diffuse functions (quadruple zeta for CCSD(T)), on ωB97X-D3(BJ) structures, with a shared spin–orbit shift and, unless the value is vertical, zero-point energy. A member may never have been made. Each ion has the lowest form that any start reached. Other isomers weren't searched for, and may lie lower. The check that follows covers only the members that are marked as within it. On 16 measured thresholds of dissociative ionisation (of halomethanes, three hydrides and three carbonyls), ωB97M-V is off by a mean of 0.25 eV (2.1%), which passes the limit of 3% that was set beforehand, as do its trends."], "members": [{"member": "e⁻ + IrCl2 → IrCl⁺ + Cl + 2 e⁻", "ωB97M-V": 12.94, "PBE0-D3(BJ)": 12.98, "r²SCAN-D4": 13.23, "B2GP-PLYP-D3(BJ)": 13.0, "CCSD(T)": 12.99}, {"member": "e⁻ + IrFCl2 → IrFCl⁺ + Cl + 2 e⁻", "ωB97M-V": 12.7, "PBE0-D3(BJ)": 12.64, "r²SCAN-D4": 12.74, "B2GP-PLYP-D3(BJ)": 12.66, "CCSD(T)": 12.63}, {"member": "e⁻ + IrF2Cl2 → IrF2Cl⁺ + Cl + 2 e⁻", "note": "The doublet of IrF2Cl⁺ lies too close to its quartet to be sure of its spin.", "ωB97M-V": 12.91, "PBE0-D3(BJ)": 12.97, "r²SCAN-D4": 13.09, "B2GP-PLYP-D3(BJ)": 12.86, "CCSD(T)": 12.92}], "agreement": {"margin": 0.05, "all methods": {"on_each_member's_sign": {"agree": 3, "disagree": 0}, "on_each_pair's_order": {"agree": 2, "disagree": 0, "too_close_to_tell": 1}}, "PBE0-D3(BJ) against ωB97M-V": {"on_each_member's_sign": {"agree": 3, "disagree": 0}, "on_each_pair's_order": {"agree": 2, "disagree": 0, "too_close_to_tell": 1}, "mean_difference": 0.0133, "mean_absolute_difference_as_percent_of_the_mean_size": 0.4, "mean_absolute_difference_in_changes_between_members_as_percent_of_their_mean_size": 50.0}, "r²SCAN-D4 against ωB97M-V": {"on_each_member's_sign": {"agree": 3, "disagree": 0}, "on_each_pair's_order": {"agree": 2, "disagree": 0, "too_close_to_tell": 1}, "mean_difference": 0.17, "mean_absolute_difference_as_percent_of_the_mean_size": 1.3, "mean_absolute_difference_in_changes_between_members_as_percent_of_their_mean_size": 104.2}, "B2GP-PLYP-D3(BJ) against ωB97M-V": {"on_each_member's_sign": {"agree": 3, "disagree": 0}, "on_each_pair's_order": {"agree": 2, "disagree": 0, "too_close_to_tell": 1}, "mean_difference": -0.01, "mean_absolute_difference_as_percent_of_the_mean_size": 0.4, "mean_absolute_difference_in_changes_between_members_as_percent_of_their_mean_size": 45.8}, "CCSD(T) against ωB97M-V": {"on_each_member's_sign": {"agree": 3, "disagree": 0}, "on_each_pair's_order": {"agree": 2, "disagree": 0, "too_close_to_tell": 1}, "mean_difference": -0.00333, "mean_absolute_difference_as_percent_of_the_mean_size": 0.3, "mean_absolute_difference_in_changes_between_members_as_percent_of_their_mean_size": 50.0}}}, {"quantity": "the threshold at 0 K of dissociative attachment, with the electron on what remains, in eV", "methods_and_checks": ["A threshold is the least energy that an electron has to bring for the parts at rest, with no barrier or resonance calculated, and a negative one means that the step gives out energy. Single points in PySCF, in a triple-zeta basis with diffuse functions (quadruple zeta for CCSD(T)), on ωB97X-D3(BJ) structures, with a shared spin–orbit shift and, unless the value is vertical, zero-point energy. A member may never have been made. Each ion has the lowest form that any start reached. Other isomers weren't searched for, and may lie lower. Thresholds of attachment aren't checked against measurements."], "members": [{"member": "e⁻ + IrCl2 → IrCl⁻ + Cl", "note": "The doublet of IrCl⁻ lies too close to its quartet to be sure of its spin.", "ωB97M-V": 2.16, "PBE0-D3(BJ)": 2.18, "r²SCAN-D4": 2.24, "B2GP-PLYP-D3(BJ)": 2.03, "CCSD(T)": 1.97}, {"member": "e⁻ + IrFCl2 → IrFCl⁻ + Cl", "ωB97M-V": -0.35, "PBE0-D3(BJ)": -0.11, "r²SCAN-D4": 0.09, "B2GP-PLYP-D3(BJ)": -0.34, "CCSD(T)": -0.43}, {"member": "e⁻ + IrF2Cl2 → IrF2Cl⁻ + Cl", "note": "The methods disagree on the spin of IrF2Cl⁻: the quartet is lower in r²SCAN-D4, by up to 0.10 eV. The relaxed IrF2Cl⁻ is taken as the doublet in every method.", "ωB97M-V": -0.79, "PBE0-D3(BJ)": -0.31, "r²SCAN-D4": 0.2, "B2GP-PLYP-D3(BJ)": -0.57, "CCSD(T)": -0.7}], "agreement": {"margin": 0.05, "all methods": {"on_each_member's_sign": {"agree": 1, "disagree": 2}, "on_each_pair's_order": {"agree": 2, "disagree": 1}}, "PBE0-D3(BJ) against ωB97M-V": {"on_each_member's_sign": {"agree": 3, "disagree": 0}, "on_each_pair's_order": {"agree": 3, "disagree": 0}, "mean_difference": 0.247, "mean_absolute_difference_as_percent_of_the_mean_size": 22.4, "mean_absolute_difference_in_changes_between_members_as_percent_of_their_mean_size": 15.6}, "r²SCAN-D4 against ωB97M-V": {"on_each_member's_sign": {"agree": 1, "disagree": 2}, "on_each_pair's_order": {"agree": 2, "disagree": 1}, "mean_difference": 0.503, "mean_absolute_difference_as_percent_of_the_mean_size": 45.8, "mean_absolute_difference_in_changes_between_members_as_percent_of_their_mean_size": 30.8}, "B2GP-PLYP-D3(BJ) against ωB97M-V": {"on_each_member's_sign": {"agree": 3, "disagree": 0}, "on_each_pair's_order": {"agree": 3, "disagree": 0}, "mean_difference": 0.0333, "mean_absolute_difference_as_percent_of_the_mean_size": 10.9, "mean_absolute_difference_in_changes_between_members_as_percent_of_their_mean_size": 11.9}, "CCSD(T) against ωB97M-V": {"on_each_member's_sign": {"agree": 3, "disagree": 0}, "on_each_pair's_order": {"agree": 3, "disagree": 0}, "mean_difference": -0.06, "mean_absolute_difference_as_percent_of_the_mean_size": 10.9, "mean_absolute_difference_in_changes_between_members_as_percent_of_their_mean_size": 9.5}}}]}